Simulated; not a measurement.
{"formula": "Sc4ZnC2Bi", "space_group": "P-6m2", "property": "altermagnetism and spin splitting", "method": {"name": "r²SCAN", "program": "dft", "known_error": "Its classing of a given order agreed with a second analysis for all 137 antiferromagnets in our tests, so it is as sure as the calculated order and structure."}, "notes": ["The values leave out spin–orbit coupling.", "The remaining notes are on the crystal's structure and ground state.", "r²SCAN can give a metal moments that are too large, or that the real one lacks, and can choose the wrong order."], "caution": "The crystal's structure or ground state is in some doubt; see the notes after the results.", "structure": {"cell": {"a": 3.403, "c": 14.304}, "sites": [["Sc", "2g", 0, 0, 0.3242], ["Sc", "2h", "1/3", "2/3", 0.157], ["Zn", "1a", 0, 0, 0], ["C", "2i", "2/3", "1/3", 0.2437], ["Bi", "1d", "1/3", "2/3", 0.5]], "relaxed_in": "r²SCAN", "starting_structure": "a calculated one from the Open Quantum Materials Database"}, "values": {"is_altermagnet": false, "largest_spin_moment_within_a_sphere_μB": 0.17}, "ground_state": {"method": "r²SCAN", "program": "dft", "energy_above_hull_meV_per_atom": 80, "magnetic_order": "antiferromagnetic", "kind_of_order_is_decided_in_this_method": false}, "notes_on_the_results": {"notes": ["In the calculated order, spins are parallel out to 9.00 Å, and opposed in all of the Sc2–Sc2 pairs at 9.81 Å and in none at 10.06 Å. An element's sites are numbered as they come in the structure. The real crystal's pattern can be another.", "It isn't an altermagnet, since a translation takes one spin's atoms to the other's, which makes the two spins' bands the same at every k-point. None of the orders that were searched is one.", "The remaining notes are on the crystal's structure and ground state.", "The magnetic order is undecided, since the lowest states are too close to rank with confidence."]}}